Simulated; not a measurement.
{"formula": "PtAl", "space_group": "P2_13", "property": "relaxed structure and ground state", "method": {"name": "PBEsol", "program": "VASP 6.6.1", "in_general": "The crystal is relaxed with density functional theory in VASP, a plane-wave PAW code, using PBEsol, a GGA functional, with spin. DFT starts from a learned potential's guess (PET-MAD or PET-OMat) where that lies near the starting structure, and from the starting structure too where the guess goes far. A few collinear magnetic orders are tried wherever a moment survives, and the relaxation keeps the starting symmetry unless such an order lowers it. All this is at 0 K, for perfectly ordered crystals, without zero-point energy, spin–orbit coupling, a Hubbard U or long-range dispersion forces. VASP gives the energies, forces and stresses, and our own optimiser moves the atoms and the cell, with the stress corrected for the finite cutoff."}, "structure": {"cell": {"a": 4.868}, "sites": [["Pt", "4a", 0.0959, 0.0959, 0.0959], ["Al", "4a", 0.4058, 0.4058, 0.4058]], "relaxed_in": "PBEsol", "starting_structure": "a calculated one from the Materials Project", "before_relaxation": {"space_group": "P2_13", "cell": {"a": 4.879}, "sites": [["Pt", "4a", 0.0949, 0.0949, 0.0949], ["Al", "4a", 0.406, 0.406, 0.406]]}}, "values": {"volume_Å3_per_atom": 14.42, "density_g_per_cm3": 12.78, "formation_energy_eV_per_atom": -1.054, "band_gap_eV": 0.0, "magnetic_order": "none"}, "notes_on_the_results": {"notes": ["Relaxed PtAl: space group P2_13, 8 atoms in the primitive cell, 14.42 Å³ per atom, 12.78 g/cm³", "Neighbours: Pt has 7 Al (3 at 2.60 and 4 at 2.61 Å) and 6 Pt at 3.01 Å. Al has 7 Pt (3 at 2.60 and 4 at 2.61 Å) and 6 Al at 3.01 Å.", "Formation energy: −1.054 eV per atom, from fcc Pt (space group Fm-3m) and fcc Al (space group Fm-3m).", "Magnetism: no moments. No lower state came from starting with parallel spins.", "Band gap (PBEsol): none, so it is a metal. Its electrons could fill whole bands, but these overlap the next by at least 1.16 eV. The density of states at the Fermi level, averaged over about 0.1 eV, is 0.16 per eV per atom."]}, "run_times": {"this_calculation": ["VASP, PBEsol single point, 4 runs (8 atoms): from 20 s (432 k-points) to 40 s (54 k-points, spin-polarised, light settings) on 16 vCPUs, summing to 1.9 min.", "The learned potential PET-OMat, finite-difference Hessian to precondition DFT's relaxation (8 atoms): 9 s on 4 vCPUs (AMD EPYC).", "VASP, PBEsol relaxation (8 atoms, 250 k-points, 3 steps): 73 s on 16 vCPUs (AMD EPYC).", "VASP, PBEsol single point with band energies (8 atoms, 432 k-points, bands at 69 k-points): 50 s on 16 vCPUs (AMD EPYC).", "Together these used 63 vCPU-minutes."]}}